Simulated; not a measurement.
{"formula": "TiMnRhIr", "space_group": "F-43m", "property": "relaxed structure and formation energy", "method": {"name": "r²SCAN", "program": "dft", "known_error": "On magnetic metals in our tests, it missed measured formation enthalpies by 0.08 eV per atom and volumes by 2% on average. Its competing phases and elements may have used any of our builds. Put on one zero, their energies agreed within 0.13 meV per atom in nine of ten, but about one magnetic run in fifty ended in another state."}, "notes": ["A learned potential took the relaxation's first steps, and DFT finished it. No distortion of lower symmetry was looked for, except any that an order of spins or orbitals brings, so the crystal may be unstable against one.", "The values with spin–orbit coupling rest on a further run, with no atom moved and the spins started along c. All the others leave it out.", "The hull is built from a list of measured and predicted phases of these elements, in the same method. Most of those were relaxed by a learned potential and then loosely by DFT, which in a few left the potential's cell as it was.", "In our tests the cohesive energies of 22 transition metals missed by 0.4 eV per atom on average, and a compound carries its elements' errors in proportion.", "The states at the Fermi level are averaged over about 0.1 eV.", "Our list of phases has no other structure of this formula, so none was compared.", "r²SCAN can give a metal moments that are too large, or that the real one lacks, and can choose the wrong order."], "structure": {"cell": {"a": 6.132}, "sites": [["Ti", "4a", 0, 0, 0], ["Mn", "4b", 0.5, 0.5, 0.5], ["Rh", "4c", 0.25, 0.25, 0.25], ["Ir", "4d", 0.75, 0.75, 0.75]], "relaxed_in": "r²SCAN", "before_relaxation": {"source": "a calculated one from the Alexandria database", "space_group": "F-43m", "cell": {"a": 6.158}, "sites": [["Ti", "4a", 0, 0, 0], ["Mn", "4b", 0.5, 0.5, 0.5], ["Rh", "4c", 0.25, 0.25, 0.25], ["Ir", "4d", 0.75, 0.75, 0.75]]}}, "values": {"formation_energy_eV_per_atom": -0.778, "energy_above_hull_meV_per_atom": 0, "cohesive_energy_eV_per_atom": 5.9, "band_gap_eV": 0.0, "states_at_fermi_level_per_eV_per_atom": 0.21, "unenhanced_sommerfeld_coefficient_mJ_per_K2_per_mol_of_atoms": 0.49, "density_g_per_cm3": 11.46, "volume_Å3_per_atom": 14.41, "magnetic_order": "ferromagnetic", "kind_of_order_is_decided_in_this_method": true, "net_moment_μB_per_formula_unit": 4.95, "formation_energy_with_spin_orbit_eV_per_atom": -0.771, "band_gap_with_spin_orbit_eV": 0.0, "states_at_fermi_level_with_spin_orbit_per_eV_per_atom": 0.19, "dimensions_of_bonding": 3, "is_polar": false, "nearest_neighbours_Å": {"Mn–Rh": 2.66, "Ti–Ir": 2.66, "Ti–Rh": 2.66}, "neighbours": {"Ti": "4 Rh at 2.66 Å, 4 Ir at 2.66 Å and 6 Mn at 3.07 Å", "Mn": "4 Rh at 2.66 Å, 4 Ir at 2.66 Å and 6 Ti at 3.07 Å", "Rh": "4 Ti at 2.66 Å, 4 Mn at 2.66 Å and 6 Ir at 3.07 Å", "Ir": "4 Ti at 2.66 Å, 4 Mn at 2.66 Å and 6 Rh at 3.07 Å"}, "lowest_mixture_of_other_formulas": [{"formula": "TiMnIr2", "space_group": "Fm-3m", "share_of_atoms": 0.5, "formation_energy_eV_per_atom": -0.777, "structure_is_from": "the Materials Project"}, {"formula": "TiMnRh2", "space_group": "Fm-3m", "share_of_atoms": 0.5, "formation_energy_eV_per_atom": -0.756, "structure_is_from": "the Materials Project"}], "energy_above_that_mixture_meV_per_atom": -12}, "notes_on_the_results": {"notes": ["The formation energy is relative to ω-Ti (lower in r²SCAN than its usual form), antiferromagnetic δ-Mn (lower in r²SCAN than its usual form), fcc Rh and fcc Ir.", "Its electrons could fill whole bands, but these overlap the next by at least 1.37 eV."]}, "run_times": {"relaxation_and_ground_state": ["The learned potential PET-OMat, first guess at the structure, which DFT may not use (4 atoms): 7 s on 4 vCPUs (AMD EPYC).", "r²SCAN single point, 6 runs (spin-polarised): from 7 s (4 atoms, 6×6×6 k-mesh) to 23 s (8 atoms, 512 k-points, light settings) on 4 vCPUs (AMD EPYC), summing to 72 s.", "r²SCAN single point, 3 runs (spin-polarised): from 10 s (8 atoms, 864 k-points) to 17 s (16 atoms, 256 k-points, light settings) on 16 vCPUs (AMD EPYC), summing to 41 s.", "r²SCAN relaxation (4 atoms, 9×9×9 k-mesh, spin-polarised, 4 steps): 12 s on 4 vCPUs (AMD EPYC).", "r²SCAN relaxation, 2 runs (spin-polarised, 4 steps): 10 s (8 atoms, 392 k-points) and 11 s (4 atoms, 15×15×15 k-mesh) on 16 vCPUs (AMD EPYC).", "r²SCAN single point with band energies (4 atoms, 15×15×15 k-mesh, bands at 132 k-points, spin-polarised): 24 s on 4 vCPUs (AMD EPYC).", "r²SCAN single point with density of states (4 atoms, 13×13×13 k-mesh, spin-polarised): 19 s on 4 vCPUs (AMD EPYC).", "r²SCAN+SOC single point with density of states (4 atoms, 13×13×13 k-mesh): 30 s on 16 vCPUs (AMD EPYC).", "Together these used 33 vCPU-minutes."]}}